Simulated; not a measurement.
{"formula": "BaAgZnF6", "space_group": "C2", "property": "phonon spectrum", "method": {"name": "harmonic phonons by finite displacements in r²SCAN", "program": "Our DFT code for the forces and phonopy 4.13 for the interpolation, with our own scripts for the force constants and sums", "known_error": "In our tests of r²SCAN, 11 of 136 crystals with a measured structure had an imaginary mode, and in 7 crystals whose lowest mode was at 20i to 73i cm⁻¹, VASP's lay within 9 cm⁻¹ of it."}, "notes": ["The force constants are from frozen waves at 6 distinct wavevectors, on a superlattice that is at least 11 Å across.", "The LO–TO splitting is from Born charges and ε∞ found by perturbation theory in our DFT code with PBEsol+U, on the crystal as relaxed in PBEsol+U, with a U of 5 eV on Ag, so the longitudinal modes and the highest frequency are less sure than the rest.", "The optical frequencies at Γ are without the shift of the longitudinal modes.", "The zone's boundary is listed only where a wave doubles the cell.", "The dispersion's lines are in the reciprocal axes of the conventional cell, and run from Γ up to the wave that doubles the primitive cell. A point with * is interpolated, which is least sure for the lowest branches, and can make a real mode imaginary. At ζ = 0 the longitudinal modes have their shift for that direction.", "A negative frequency is an imaginary one.", "Wavevectors q are in the reciprocal axes of the conventional cell. After ≡ comes the shortest equivalent one.", "The remaining notes are on the crystal's structure and ground state.", "r²SCAN can choose the wrong magnetic order, or give one to a crystal that really has none."], "caution": "Some of these results are doubtful; see the notes after them.", "structure": {"cell": {"a": 5.8, "b": 9.417, "c": 5.54, "beta": 92.41}, "sites": [["Ag", "2a", 0, 0, 0], ["Ba", "2b", 0, 0.3284, 0.5], ["Zn", "2a", 0, 0.6594, 0], ["F", "4c", 0.134, 0.827, 0.203], ["F", "4c", 0.1505, 0.5286, 0.2335], ["F", "4c", 0.197, 0.1571, 0.1901]], "relaxed_in": "r²SCAN", "starting_structure": "a calculated one from the Alexandria database"}, "values": {"has_imaginary_modes": true, "most_imaginary_frequency_cm-1": -41, "most_imaginary_at": "q = (1, 0, 1/2) ≡ (0, 1, 1/2)", "highest_frequency_cm-1": 463, "optical_frequencies_at_gamma_cm-1": [45, 82, 93, 95, 110, 112, 144, 150, 170, 176, 188, 188, 219, 227, 232, 255, 273, 313, 334, 374, 385, 399, 420, 432], "highest_longitudinal_frequency_at_gamma_cm-1": 462, "frequencies_at_zone_boundary_cm-1": {"q = (1, 0, 1/2) ≡ (0, 1, 1/2)": [-41, 49, 65, 68, 79, 83, 93, 106, 108, 142, 153, 158, 172, 181, 204, 217, 219, 255, 268, 287, 342, 344, 386, 388, 405, 416, 437], "q = (1, 0, 0) ≡ (0, 1, 0)": [-30, 40, 43, 69, 73, 84, 106, 112, 119, 151, 153, 161, 167, 179, 198, 217, 219, 248, 266, 281, 318, 369, 384, 386, 392, 420, 462], "q = (1/2, 1/2, 1/2)": [-8, 37, 51, 66, 69, 89, 101, 111, 127, 136, 150, 155, 182, 192, 193, 225, 235, 240, 275, 301, 308, 347, 382, 384, 407, 426, 436], "q = (1/2, 1/2, 0)": [7, 35, 63, 68, 78, 86, 96, 115, 128, 145, 149, 158, 169, 186, 196, 221, 236, 252, 259, 300, 317, 346, 381, 394, 414, 425, 436], "q = (0, 0, 1/2)": [58, 60, 61, 70, 74, 75, 98, 110, 119, 147, 148, 164, 166, 186, 193, 222, 227, 242, 261, 279, 316, 338, 384, 395, 416, 433, 447]}, "dispersion_cm-1": {"(ζ, 0, 0)": {"ζ = 0": [0, 0, 0, 49, 83, 93, 95, 110, 121, 150, 157, 171, 176, 188, 189, 227, 231, 255, 258, 284, 327, 334, 385, 395, 420, 425, 432], "ζ = 1/2*": [-5, 39, 44, 66, 76, 89, 104, 114, 124, 148, 152, 160, 168, 182, 198, 219, 242, 247, 264, 298, 315, 344, 381, 395, 411, 425, 439], "ζ = 1": [-30, 40, 43, 69, 73, 84, 106, 112, 119, 151, 153, 161, 167, 179, 198, 217, 219, 248, 266, 281, 318, 369, 384, 386, 392, 420, 462]}, "(0, ζ, 0)": {"ζ = 0": [0, 0, 0, 45, 82, 95, 106, 112, 114, 144, 163, 170, 178, 188, 190, 219, 227, 232, 259, 273, 313, 362, 374, 399, 412, 423, 462], "ζ = 1/2*": [-16, 35, 57, 71, 72, 83, 91, 109, 110, 155, 160, 168, 175, 175, 194, 219, 222, 241, 270, 270, 317, 365, 377, 393, 406, 418, 463], "ζ = 1": [-30, 40, 43, 69, 73, 84, 106, 112, 119, 151, 153, 161, 167, 179, 198, 217, 219, 248, 266, 281, 318, 369, 384, 386, 392, 420, 462]}, "(0, 0, ζ)": {"ζ = 0": [0, 0, 0, 62, 92, 93, 95, 110, 112, 145, 150, 176, 176, 188, 188, 224, 227, 246, 255, 273, 317, 334, 385, 398, 420, 432, 446], "ζ = 1/4*": [34, 36, 49, 65, 87, 89, 100, 104, 112, 145, 152, 169, 172, 186, 192, 223, 228, 244, 258, 276, 316, 337, 384, 397, 418, 432, 447], "ζ = 1/2": [58, 60, 61, 70, 74, 75, 98, 110, 119, 147, 148, 164, 166, 186, 193, 222, 227, 242, 261, 279, 316, 338, 384, 395, 416, 433, 447]}}, "density_of_states": {"bin_width_cm-1": 25, "percent_of_modes": [2, 6, 8, 8, 7, 5, 9, 8, 5, 6, 5, 3, 3, 3, 1, 8, 6, 4, 1], "percent_imaginary": 0.9}, "mean_frequency_cm-1": null, "zero_point_energy_meV_per_atom": null, "vibrational_entropy_J_per_K_mol_atoms": null, "isochoric_heat_capacity_J_per_K_mol_atoms": null}, "ground_state": {"method": "r²SCAN", "program": "our DFT code", "energy_above_hull_meV_per_atom": 60, "magnetic_order": "ferromagnetic", "kind_of_order_is_decided_in_this_method": false}, "notes_on_the_results": {"notes": ["There are imaginary modes at 3 of the 6 wavevectors that were calculated. The lowest calculated mode is 41i cm⁻¹ at q = (1, 0, 1/2) ≡ (0, 1, 1/2). It has 46% of its kinetic energy on F and 36% on Ba. F moves furthest. So the crystal would distort at 0 K, unless zero-point motion prevents it. Heat can make such a structure stable, which harmonic phonons can't show.", "The sums over the modes don't count as values, since they need every mode to be real. With every imaginary mode, which is 0.9% of all, taken as a real one of the same size, the sums over the zone give a mean frequency of 209 cm⁻¹, a zero-point energy of 38.9 meV per atom, and at 298 K an entropy of 32.2 and a heat capacity of 22.4 J/(K·mol of atoms). The lowest gap in the spectrum runs from 206 to 213 cm⁻¹.", "The forces are those of its calculated ferromagnetic order at 0 K.", "The remaining notes are on the crystal's structure and ground state.", "The magnetic order is undecided, since the lowest states are too close to rank with confidence.", "The gap depends on the order: in r²SCAN and on the same k-points, another state, with opposed spins and no net moment, has a gap that is 0.05 eV wider.", "Without a U, the gap in r²SCAN of a compound with moments on an open d shell can be several times too narrow."]}, "run_times": {"this_property": ["Our DFT code, r²SCAN single point (9 atoms, 192 k-points, spin-polarised): 39 s on 4 vCPUs (AMD EPYC).", "Our DFT code, r²SCAN single point, 130 runs (spin-polarised): from 11 s (9 atoms, 192 k-points) to 39 s (18 atoms, 96 k-points) on 16 vCPUs (AMD EPYC), summing to 55 min.", "Our DFT code, PBEsol+U single point, 5 runs (9 atoms, spin-polarised): from 7 s (32 k-points, light settings) to 32 s (256 k-points) on 4 vCPUs (AMD EPYC), summing to 73 s.", "Our DFT code, PBEsol+U search for the lowest filling of the orbitals, 2 runs (9 atoms, 3×3×3 k-mesh, spin-polarised, light settings): 8 to 9 s each on 4 vCPUs (AMD EPYC).", "Our DFT code, PBEsol+U relaxation (9 atoms, 60 k-points, spin-polarised, 6 steps): 22 s on 4 vCPUs (AMD EPYC).", "Our DFT code, PBEsol+U single point with band energies, 2 runs (9 atoms, 256 k-points, spin-polarised): 17 s (bands at 66 k-points) and 21 s (bands at 127 k-points) on 16 vCPUs (AMD EPYC).", "Our DFT code, PBEsol+U single point with band energies (9 atoms, 256 k-points, bands at 10 k-points, spin-polarised): 26 s on 4 vCPUs (AMD EPYC).", "Our DFT code, PBEsol+U DFPT permittivity and Born charges with their ground state (9 atoms, 5×5×5 k-mesh, further k-points of its own for the field's response, spin-polarised): 33 s on 16 vCPUs (AMD EPYC).", "phonopy, phonon spectrum and thermal properties from given force constants (9 atoms): 3 s on 4 vCPUs (AMD EPYC).", "phonopy, phonon density of states from given force constants (9 atoms): 2 s on 4 vCPUs (AMD EPYC).", "phonopy, phonon dispersion from given force constants (9 atoms): 2 s on 4 vCPUs (AMD EPYC).", "Together these used 15 vCPU-hours."]}}